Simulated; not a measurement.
{"subject": "Segregation of Cu in place of Ru to the coincidence interface of RuAl(110) with Ti(0001)", "series": ["Guests in place of Ru at the coincidence interface of RuAl(110) with Ti(0001), in which the guest changes", "Cu in place of Ru at the interfaces of RuAl (CsCl type), in which the other material or the faces that meet changes"], "method": "Plane-wave PAW r²SCAN, at a cutoff of 450 eV, with no spin–orbit coupling, zero-point energy or entropy. The periodic cell has 192 sites and one guest for every 1.26 nm² of the interface, 9.9 Å from its images. Its size is fixed, and its second interface, whose atoms are held, is 12.8 Å away across the RuAl. The learned potential PET-MAD proposed forms at the interface from 85 starts. r²SCAN relaxed 11 of those forms, mostly the likeliest to be lowest. The perfect crystal, in a cell of 128 sites, was searched likewise. Throughout, the perfect crystal included, the guest replaces one Ru atom. It may prefer another sort of site, which isn't compared here. A guest beside a vacancy wasn't tried, and a large one may lie lower there. Nor was it tried on the sites of the Ti or inside that, where it may lie lower. Relaxations ran to 0.015 eV/Å, looser than the program's default, on 3 k-points with a Gaussian smearing of 0.25 eV. Each energy is a single point on 20 k-points, at a smearing of 0.15 eV, with a search for lower electronic states, extrapolated to no smearing. In those the program solves a few k-points and interpolates to the rest, which isn't its default, and the search's trials take a coarser mesh. The other cells' meshes are about as dense. The other methods are such single points on r²SCAN's lowest structures, scaled to their own volume of RuAl: PBEsol (360 eV, lengths × 0.9975) and RPBE (360 eV, lengths × 1.0131). Neighbours are an element's atoms up to 1.25 times as far as its nearest. A Bader charge is left out where the program warned that the basins are ill-defined. A segregation energy is a form's energy less that of the guest's lowest form in the perfect crystal, so a negative one means that the interface binds it. Whether the guest would dissolve or precipitate isn't tested.", "known_errors": "In our tests on 6 cases at interfaces, twice the area moved the lowest segregation energy by 0.04 eV on average (8% of the mean size, and at most 0.11 eV), and the change in the work of separation by 0.07 eV on average (8% of the mean size, and at most 0.18 eV). Harder searches on other potentials found a form over 0.05 eV lower, in the bulk or at the interface, in none of 20 random cases, and on the faces in 4 of 20. None of those tests had a compound wire or SiO2. ", "lab_check": "Too few measurements could be compared to pass or fail our segregation energies at interfaces. Against the only one, a loosely measured enthalpy at Al's interface with Al₂O₃, r²SCAN bound the guest too weakly, by 57% of the measured size.", "clean_interface": {"method": "r²SCAN", "surface_cells_of_wire_and_partner": [10, 18], "angle_between_their_shortest_lattice_vectors_deg": 5.3, "wire_strain_percent": 0, "partner_principal_strains_percent": [-2.2, -4.2], "wire_thickness_A": 12.8, "partner_thickness_A": 9.5, "wire_atoms_in_a_full_layer": 20, "wire_atoms_added_at_the_interface": 0, "wires_outer_layers": [{"atoms": 20, "spacing_from_the_partners_first_layer_A": 2.24}], "pairs_across_the_interface": {"Al-Ti": {"shortest_A": 2.73, "within_3.37_A": {"pairs_per_nm2": 25.4, "mean_A": 2.95}}, "Ru-Ti": {"shortest_A": 2.46, "within_3.67_A": {"pairs_per_nm2": 31.8, "mean_A": 2.91}}}, "work_of_separation_J_m2": 4.82, "work_of_parting_one_layer_within_the_wire_J_m2": 4.22, "found_by": "learned potentials' searches over translations and the number of the wire's formula units, with the lowest forms relaxed in r²SCAN. The orientation and termination were chosen, and the interface was kept sharp."}, "in_the_perfect_crystal": [{"form": "in place of Ru", "r²SCAN": {"site_without_the_guest": {"neighbours": "8 Al at a mean 2.58 Å and 6 Ru at a mean 2.98 Å", "Voronoi_volume_A3": 13.3}, "guest_to_neighbours_A": {"Al": [2.64, 2.64, 2.64, 2.64, 2.64, 2.64, 2.64, 2.64], "Ru": [2.93, 2.93, 2.93, 2.93, 2.93, 2.93]}, "guest_Voronoi_volume_A3": 13.7, "largest_move_of_the_host_A": 0.06, "guest_Bader_charge_e": -0.72}}], "at_the_interface": [{"form": "in place of Ru, 3.3 Å from the plane", "such_places_per_nm2": 0.79, "r²SCAN": {"site_without_the_guest": {"neighbours": "8 Al at a mean 2.57 Å and 6 Ru at a mean 3.02 Å", "Voronoi_volume_A3": 13.2}, "guest_to_neighbours_A": {"Al": [2.53, 2.6, 2.62, 2.63, 2.63, 2.65, 2.66, 2.66], "Ru": [2.86, 2.88, 2.89, 2.91, 3.03, 3.19]}, "guest_Voronoi_volume_A3": 13.6, "largest_move_of_the_host_A": 0.08, "guest_Bader_charge_e": -0.78, "segregation_energy_eV": 0.08}}, {"form": "in place of Ru, 3.2 Å from the plane", "such_places_per_nm2": 0.79, "r²SCAN": {"site_without_the_guest": {"neighbours": "8 Al at a mean 2.57 Å and 6 Ru at a mean 3.01 Å", "Voronoi_volume_A3": 13.2}, "guest_to_neighbours_A": {"Al": [2.6, 2.61, 2.64, 2.64, 2.64, 2.65, 2.66, 2.66], "Ru": [2.88, 2.88, 2.9, 2.91, 3.03, 3.04]}, "guest_Voronoi_volume_A3": 13.7, "largest_move_of_the_host_A": 0.09, "guest_Bader_charge_e": -0.71, "segregation_energy_eV": 0.09}}, {"form": "in place of Ru, 3.2 Å from the plane", "such_places_per_nm2": 0.79, "r²SCAN": {"site_without_the_guest": {"neighbours": "8 Al at a mean 2.57 Å and 6 Ru at a mean 3.01 Å", "Voronoi_volume_A3": 13.2}, "guest_to_neighbours_A": {"Al": [2.56, 2.62, 2.63, 2.63, 2.64, 2.65, 2.65, 2.66], "Ru": [2.88, 2.88, 2.89, 2.9, 3.02, 3.13]}, "guest_Voronoi_volume_A3": 13.7, "largest_move_of_the_host_A": 0.09, "guest_Bader_charge_e": -0.74, "segregation_energy_eV": 0.1}}, {"form": "in place of Ru, 3.3 Å from the plane", "such_places_per_nm2": 0.79, "r²SCAN": {"site_without_the_guest": {"neighbours": "8 Al at a mean 2.56 Å and 6 Ru at a mean 3.02 Å", "Voronoi_volume_A3": 13.1}, "guest_to_neighbours_A": {"Al": [2.53, 2.6, 2.61, 2.62, 2.62, 2.64, 2.65, 2.67], "Ru": [2.85, 2.86, 2.91, 2.93, 3.03, 3.2]}, "guest_Voronoi_volume_A3": 13.5, "largest_move_of_the_host_A": 0.07, "guest_Bader_charge_e": -0.81, "segregation_energy_eV": 0.1}}, {"form": "in place of Ru, 3.3 Å from the plane", "such_places_per_nm2": 0.79, "r²SCAN": {"site_without_the_guest": {"neighbours": "8 Al at a mean 2.56 Å and 6 Ru at a mean 3.01 Å", "Voronoi_volume_A3": 13.1}, "guest_to_neighbours_A": {"Al": [2.53, 2.6, 2.61, 2.62, 2.62, 2.64, 2.65, 2.67], "Ru": [2.85, 2.85, 2.91, 2.94, 3.03, 3.17]}, "guest_Voronoi_volume_A3": 13.5, "largest_move_of_the_host_A": 0.07, "guest_Bader_charge_e": -0.8, "segregation_energy_eV": 0.11}}, {"form": "in place of Ru, 3.3 Å from the plane (the tightest site)", "such_places_per_nm2": 0.79, "r²SCAN": {"site_without_the_guest": {"neighbours": "8 Al at a mean 2.57 Å and 6 Ru at a mean 3.01 Å", "Voronoi_volume_A3": 13.1}, "guest_to_neighbours_A": {"Al": [2.53, 2.6, 2.62, 2.63, 2.64, 2.65, 2.66, 2.66], "Ru": [2.86, 2.87, 2.89, 2.92, 3.03, 3.17]}, "guest_Voronoi_volume_A3": 13.6, "largest_move_of_the_host_A": 0.08, "guest_Bader_charge_e": -0.78, "segregation_energy_eV": 0.12}}, {"form": "in place of Ru, 0.9 Å from the plane (the roomiest site)", "such_places_per_nm2": 0.79, "r²SCAN": {"site_without_the_guest": {"neighbours": "3 Ti at a mean 2.68 Å, 6 Al at a mean 2.65 Å and 4 Ru at a mean 3.08 Å", "Voronoi_volume_A3": 14.2}, "guest_to_neighbours_A": {"Al": [2.58, 2.6, 2.61, 2.61, 2.62, 2.66], "Ti": [2.71, 2.8, 3.16], "Ru": [2.9, 2.92, 2.94, 2.98]}, "guest_Voronoi_volume_A3": 14.3, "largest_move_of_the_host_A": 0.17, "segregation_energy_eV": 0.48}}], "lowest_form": {"segregation_energy_eV": {"r²SCAN": 0.08, "PBEsol": 0.06, "RPBE": 0.07}, "agreement": "The methods agree on the sign. In r²SCAN, PBEsol and RPBE the guest prefers the bulk. They span 0.02 eV, or 25% of the largest."}, "cohesion": {"method": "The cell is parted between its two materials by 13 Å of vacuum, with a dipole correction, and relaxed. The change in the work of separation is the guest's energy on the faces less that in its lowest form at the interface (Rice and Wang's measure), so a positive one strengthens it and a negative one embrittles it. This is ideal brittle parting, with no plasticity, and it matters only as far as the guest gathers there. r²SCAN relaxed 2 of the potential's forms on the faces. The two materials stay joined at the cell's second interface.", "lab_check": "This sort missed its lab check, of the sign of a guest's effect on adhesion. With the guest in the lowest form that counted on either face, r²SCAN (in some cases r²SCAN+rVV10) had the right sign in 12 of 13 cases where it lowers a measured adhesion, and in 6 of 11 where it raises one (3 of 11 before we found values on oxides' faces unsound, and stopped counting them). With the guest kept on the wire's face those were 9 of 13 and 9 of 11. Most of the measurements are loose, and a bare face can be far more reactive than a real one.", "doubts": ["Some of these results are doubtful; see the notes after them."], "with_the_guest_on_the_face_of_the_wire": {"form": "in place of Ru, in the outermost plane of the face of RuAl", "r²SCAN": {"site_without_the_guest": {"neighbours": "6 Al at a mean 2.58 Å and 4 Ru at a mean 2.98 Å"}, "guest_to_neighbours_A": {"Al": [2.57, 2.57, 2.63, 2.63, 2.63, 2.64], "Ru": [2.89, 2.89, 2.92, 2.93]}, "largest_move_of_the_host_A": 0.06, "guest_Bader_charge_e": -0.66, "change_in_work_function_eV": -0.03, "segregation_energy_eV": -0.53}, "change_in_work_of_separation_eV_per_guest": {"r²SCAN": -0.61, "PBEsol": -0.68, "RPBE": -0.63}, "at_this_coverage": {"r²SCAN": {"J_m2": -0.08, "percent_of_the_clean_work": -1.6}}, "agreement": "The methods agree on the sign. In r²SCAN, PBEsol and RPBE it lowers the work of this parting, which may not be the easiest. They span 0.07 eV, or 10% of the largest."}, "with_the_guest_on_the_face_of_the_other_material": "No form there counted, so there's no value, though that parting may be the easier one.", "notes_on_the_results": {"doubts": ["In r²SCAN, PBEsol and RPBE, on the faces, the cell without the guest is magnetic, and the guest can change its moments.", "The clean RuAl parts more easily within itself, so this isn't where the joint would break, and its own atoms may also gain by staying on the other face."]}}, "structure": {"about": "The lowest form at the interface, relaxed in r²SCAN, in Å, from the guest outwards. The interface is normal to z.", "cell": [[8.948, 4.218, 0.0], [-2.983, 12.655, 0.0], [-0.149, -0.954, 22.234]], "atoms": "Cu 0.00 0.00 0.00; Al 1.45 -0.02 2.07; Al -1.51 -0.01 -2.11; Al -1.49 2.15 0.05; Al -1.53 -0.04 2.14; Al 1.55 -0.01 -2.13; Al -1.51 -2.18 0.11; Al 1.55 2.16 0.06; Al 1.54 -2.17 0.10; Ru 0.02 -2.07 -1.97; Ru 0.03 2.07 -2.00; Ru -2.89 -0.02 0.09; Ru 2.91 -0.01 0.04; Ru 0.01 2.05 2.22; Ru 0.01 -2.13 2.37; Ru -2.95 2.10 -2.03; Ru 0.02 -0.01 -4.16; Ru -2.96 -2.12 -2.02; Ru 3.01 2.10 -2.03; Ru 3.01 -2.12 -2.02; Ru 0.05 4.21 0.09; Ru 0.02 -4.23 0.08; Ru -2.93 2.11 2.26; Ru 2.96 2.07 2.28; Ru 2.98 -2.12 2.37; Ru -2.99 -2.19 2.34; Ti -0.15 -0.37 4.49; Al -1.48 -2.12 -4.11; Al 4.41 -0.02 2.03; Al 1.51 -2.12 -4.11; Al -1.46 2.10 -4.14; Al 1.51 2.10 -4.14; Al -4.44 -0.01 -2.05; Al -4.42 2.10 0.06; Al -1.42 4.20 2.09; Al -1.45 4.21 -2.06; Al -1.47 -4.22 -2.05; Al 1.53 4.21 -2.04; Ti 1.42 1.95 4.29; Al -4.44 -0.03 2.14; Al 1.51 -4.21 -2.06; Al -4.46 -2.12 0.07; Al 4.49 -0.01 -2.07; Al 1.54 4.21 2.13; Al 4.48 -2.13 0.09; Al -1.50 -4.25 2.09; Al 1.56 -4.25 2.07; Ti -1.47 2.11 4.29; Ru -2.97 -0.01 -4.18; Ru -2.94 4.24 0.06; Ru 3.02 -0.01 -4.19; Ru -2.99 -4.25 0.06; Ti 2.64 -0.60 4.44; Ru 3.05 4.22 0.10; Ru 3.02 -4.25 0.04; Ti 0.91 -2.97 4.46; Ti -3.03 -0.18 4.59; Ti -1.84 -2.68 4.48; Ru 0.03 4.21 -4.15; Ru 0.02 -4.22 -4.16; Ti 4.29 1.75 4.35; Ti 0.11 4.43 4.57; Al -4.39 4.19 2.05; Al -4.44 2.11 -4.13; Al -1.47 0.00 -6.25; Al 4.49 2.10 -4.13; Al 1.50 -0.01 -6.28; Al -4.43 4.21 -2.08; Al 4.50 -2.12 -4.12; Al -1.45 6.32 0.11; Al 1.54 6.31 0.09; Al -1.46 -6.33 0.10; Al 4.51 -4.22 -2.08; Ti -4.36 2.28 4.31; Al 4.55 -4.25 2.04; Ru 0.00 -2.12 -6.23; Ru -2.95 4.21 -4.17; Ti 3.63 -3.32 4.44; Ru 0.03 2.11 -6.28; Ru 3.01 4.21 -4.15; Ru 0.03 -6.33 -2.01; Ru -2.96 -4.23 -4.17; Ru 0.03 6.33 -2.02; Ru 3.01 -4.22 -4.17; Ru 0.07 6.34 2.37; Ru 0.04 -6.34 2.41; Ti -0.09 1.22 6.71; Ti 3.02 4.22 4.59; Ti -2.75 4.65 4.49; Ti 1.09 -1.39 6.81; Ti -1.70 -1.13 6.85; Ti -0.83 -5.46 4.55; Ru 3.00 -2.12 -6.24; Ru -2.94 2.12 -6.27; Ru -2.98 -2.12 -6.25; Ru 2.99 2.09 -6.27; Ru -5.92 4.21 0.04; Ru -2.95 -6.33 -2.02; Ru 3.02 6.32 -2.02; Ti 2.74 0.99 6.71; Ru 3.06 6.35 2.30; Ru -2.97 -6.37 2.38; Ti -2.93 1.45 6.74; Ti 1.91 -5.72 4.53; Ti -3.54 -5.07 4.44; Al -4.46 -0.01 -6.25; Al -1.46 6.32 -4.12; Al 1.53 4.21 -6.25; Al -1.46 -6.33 -4.12; Al 1.53 6.32 -4.12; Al -1.45 4.22 -6.27; Al 1.51 -4.22 -6.28; Al -1.48 -4.23 -6.29; Al 4.50 -0.01 -6.31; Ti -0.58 -3.76 6.79; Ti 1.55 3.52 6.85; Ti -1.30 3.74 6.83; Ti 3.89 -1.65 6.77; Ti 1.73 6.68 4.39; Ti 2.20 -4.02 6.82; Ti -4.54 -0.92 6.86; Ti -3.39 -3.49 6.74; Ru -0.01 -0.03 -8.48; Al 1.46 -2.10 -8.22; Al -1.53 -2.10 -8.24; Al -1.45 2.12 -8.32; Al 1.51 2.10 -8.33; Al -4.43 4.22 -6.30; Al 4.51 -4.22 -6.29; Ru 0.05 6.32 -6.23; Ti -4.13 3.97 6.79; Ru 0.03 -6.33 -6.25; Ru -2.97 -0.01 -8.46; Ru 2.97 -0.05 -8.54; Ti 0.39 6.07 6.83; Ti -0.29 -0.47 9.27; Ti -2.59 -7.79 4.42; Ru -2.95 -6.34 -6.26; Ti 0.56 -6.38 6.86; Ru 3.03 6.33 -6.24; Ti -2.28 -6.13 6.81; Ti 5.00 -4.27 6.80; Ti 1.36 1.89 9.19; Ru 0.06 4.24 -8.49; Ti 3.20 5.87 6.78; Ru 0.02 -4.20 -8.57; Ti -1.51 2.10 9.20; Ti 2.52 -0.68 9.22; Al -4.40 2.11 -8.27; Al 4.48 -2.11 -8.26; Al 4.45 2.10 -8.29; Ti 0.89 -2.99 9.24; Ti -3.11 -0.27 9.31; Ti -1.91 -2.78 9.24; Ru 3.02 8.43 -4.18; Ru 3.03 4.22 -8.46; Ru -2.92 4.26 -8.57; Ru 3.02 -4.22 -8.57; Ru -2.98 -4.22 -8.59; Ti 4.21 1.66 9.21; Ti 0.17 4.42 9.33; Ti 3.68 -3.22 9.21; Ti -4.34 2.32 9.20; Al -1.41 6.33 -8.23; Al 1.58 6.31 -8.23; Al -1.45 -6.32 -8.28; Ti -1.54 -0.16 -10.49; Ti 1.32 -0.33 -10.55; Ti 3.00 4.18 9.33; Ti -0.78 -5.34 9.23; Ti -2.64 4.68 9.29; Ti -0.32 -2.74 -10.62; Ti 0.03 2.13 -10.78; Ti 2.02 -5.60 9.28; Ti -3.62 -5.10 9.19; Ti 2.43 -2.97 -10.62; Ti 2.93 1.92 -10.77; Ti -2.88 2.31 -10.74; Ti -4.43 0.00 -10.48; Ti -3.14 -2.52 -10.69; Ti 1.63 4.39 -10.49; Ti 4.13 -0.58 -10.70; Ti -1.24 4.60 -10.56; Ti 1.82 6.78 9.24; Ti 0.65 -5.42 -10.65; Ti -2.08 -5.07 -10.74; Ti -2.47 -7.70 9.23; Ti 5.13 -3.31 -10.70; Ru 3.03 8.43 -8.60; Ti -4.05 4.84 -10.70; Ti 0.43 6.96 -10.62; Ti 3.21 6.73 -10.66"}, "run_times": ["relaxations with the learned potential PET-MAD, which propose the guest's sites, 3 runs (128 to 192 atoms): 42 to 222 s each on 16 vCPUs (AMD EPYC, Intel Xeon).", "r²SCAN relaxation, 15 runs (128 to 192 atoms): 93 to 1,066 s each on 8 vCPUs (AMD EPYC, AMD EPYC 9755, Intel Xeon).", "r²SCAN single point, with a search for lower electronic states, in the DFT code, 3 runs (128 to 192 atoms): 162 to 1,565 s each on 16 vCPUs (AMD EPYC).", "PBEsol stresses of the perfect crystal, for its lattice, in the DFT code (2 atoms): 5 s on 16 vCPUs (AMD EPYC).", "PBEsol single point, with a search for lower electronic states, in the DFT code (128 atoms): 120 s on 16 vCPUs (Intel Xeon).", "PBEsol single point, with a search for lower electronic states, in the DFT code, 3 runs (128 to 192 atoms): 17 to 47 s each on one H200.", "RPBE stresses of the perfect crystal, for its lattice, in the DFT code (2 atoms): 5 s on 16 vCPUs (AMD EPYC).", "RPBE single point, with a search for lower electronic states, in the DFT code (128 atoms): 109 s on 16 vCPUs (AMD EPYC).", "RPBE single point, with a search for lower electronic states, in the DFT code, 4 runs (128 to 192 atoms): 21 to 38 s each on one H100.", "r²SCAN single point, with a search for lower electronic states, in the DFT code, 9 runs (192 atoms): 58 to 65 s each on one H100.", "PBEsol single point, with a search for lower electronic states, in the DFT code, 3 runs (192 atoms): 34 to 53 s each on one H100.", "RPBE single point, with a search for lower electronic states, in the DFT code, 2 runs (192 atoms): 24 to 33 s each on one H200.", "r²SCAN relaxation (192 atoms): 27 s on one H200.", "r²SCAN relaxation, 3 runs (192 atoms): 34 to 44 s each on one H100.", "r²SCAN single point, with a search for lower electronic states, in the DFT code (192 atoms): 59 s on one H200."]}